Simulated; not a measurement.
{"formula": "MgZn2Te3", "space_group": "Cc", "property": "Raman spectrum", "method": {"name": "harmonic modes at Γ, from force constants by displacements in r²SCAN+rVV10, and Born charges and Raman tensors by perturbation theory in r²SCAN, with Placzek's formula for a powder's areas at 532 nm and 300 K, off resonance", "program": "The DFT code, with our own scripts for the modes, their symmetries and their areas", "known_error": "In our tests on 40 insulators, half of 110 measured Raman lines were met within 1.4%, and nine in ten within 7%; the line of largest area was the one that is measured strongest in 8 of 10 crystals (whose spectra we took from memory), and no efficiency was set against a measured one."}, "notes": ["Strongest means of largest area. Widths aren't calculated, and a narrow line may stand taller.", "Only a few kinds of bond are examined in naming a mode's motion, so it may also stretch others.", "Stability away from Γ wasn't calculated.", "The values leave out spin–orbit coupling.", "The remaining notes are on the crystal's structure and ground state.", "The gap in r²SCAN+rVV10 is typically 20 to 30% too narrow, by our tests.", "With spin–orbit coupling a gap in r²SCAN+rVV10 is usually too narrow, so it needn't be nearer the real one than the gap without."], "caution": "Some of these results are doubtful; see the notes after them.", "values": {"lines_allowed_by_symmetry": 33, "strongest_line_cm-1": 75, "strongest_line_percent_of_area": 19, "strongest_line_efficiency_1e-9_per_cm_per_sr": 36, "total_efficiency_1e-9_per_cm_per_sr": 190, "lines": [{"frequency_cm-1": 41, "symmetry": "A″", "area_percent_of_strongest": null, "kinetic_energy_and_motion": "Te 67%, Zn 28%"}, {"frequency_cm-1": 41, "symmetry": "A′", "area_percent_of_strongest": null, "kinetic_energy_and_motion": "Te 68%, Zn 27%"}, {"frequency_cm-1": 53, "symmetry": "A″", "area_percent_of_strongest": 6, "kinetic_energy_and_motion": "Te 72%, Zn 19%"}, {"frequency_cm-1": 54, "symmetry": "A′", "area_percent_of_strongest": 24, "kinetic_energy_and_motion": "Te 62%, Zn 35%"}, {"frequency_cm-1": 60, "symmetry": "A″", "area_percent_of_strongest": 29, "kinetic_energy_and_motion": "Te 59%, Zn 38%"}, {"frequency_cm-1": 63, "symmetry": "A′", "area_percent_of_strongest": 70, "kinetic_energy_and_motion": "Te 68%, Zn 23%"}, {"frequency_cm-1": 75, "symmetry": "A′", "area_percent_of_strongest": 100, "kinetic_energy_and_motion": "Te 61%, Zn 33%"}, {"frequency_cm-1": 75, "symmetry": "A″", "area_percent_of_strongest": 76, "kinetic_energy_and_motion": "Te 62%, Zn 32%"}, {"frequency_cm-1": 79, "symmetry": "A′", "area_percent_of_strongest": 40, "kinetic_energy_and_motion": "Te 61%, Zn 32%"}, {"frequency_cm-1": 80, "symmetry": "A″", "area_percent_of_strongest": 32, "kinetic_energy_and_motion": "Te 59%, Zn 35%"}, {"frequency_cm-1": 119, "symmetry": "A″", "area_percent_of_strongest": 2, "kinetic_energy_and_motion": "Te 95%"}, {"frequency_cm-1": 121, "symmetry": "A′", "area_percent_of_strongest": 16, "kinetic_energy_and_motion": "Te 95%"}, {"frequency_cm-1": 128, "symmetry": "A″", "area_percent_of_strongest": "<1", "kinetic_energy_and_motion": "Te 91%"}, {"frequency_cm-1": 129, "symmetry": "A′", "area_percent_of_strongest": 10, "kinetic_energy_and_motion": "Te 92%"}, {"frequency_cm-1": 132, "symmetry": "A″", "area_percent_of_strongest": "<1", "kinetic_energy_and_motion": "Te 87%"}, {"frequency_cm-1": 165, "symmetry": "A″", "area_percent_of_strongest": 13, "kinetic_energy_and_motion": "Zn 75%, Te 25%; stretches Zn–Te"}, {"frequency_cm-1": 167, "symmetry": "A′", "area_percent_of_strongest": 10, "kinetic_energy_and_motion": "Zn 72%, Te 27%; stretches Zn–Te"}, {"frequency_cm-1": 168, "symmetry": "A″", "area_percent_of_strongest": 1, "kinetic_energy_and_motion": "Zn 75%, Te 25%; stretches Zn–Te"}, {"frequency_cm-1": 169, "symmetry": "A′", "area_percent_of_strongest": 4, "kinetic_energy_and_motion": "Zn 60%, Te 40%; stretches Zn–Te"}, {"frequency_cm-1": 171, "symmetry": "A″", "area_percent_of_strongest": 6, "kinetic_energy_and_motion": "Zn 62%, Te 38%; stretches Zn–Te"}, {"frequency_cm-1": 172, "symmetry": "A′", "area_percent_of_strongest": 8, "kinetic_energy_and_motion": "Zn 78%, Te 22%; stretches Zn–Te"}, {"frequency_cm-1": 173, "symmetry": "A″", "area_percent_of_strongest": 5, "kinetic_energy_and_motion": "Zn 66%, Te 34%; stretches Zn–Te"}, {"frequency_cm-1": 174, "symmetry": "A′", "area_percent_of_strongest": 6, "kinetic_energy_and_motion": "Zn 61%, Te 39%; stretches Zn–Te"}, {"frequency_cm-1": 176, "symmetry": "A″", "area_percent_of_strongest": 8, "kinetic_energy_and_motion": "Zn 63%, Te 37%; stretches Zn–Te"}, {"frequency_cm-1": 177, "symmetry": "A′", "area_percent_of_strongest": 7, "kinetic_energy_and_motion": "Zn 60%, Te 40%; stretches Zn–Te"}, {"frequency_cm-1": 180, "symmetry": "A′", "area_percent_of_strongest": 4, "kinetic_energy_and_motion": "Zn 59%, Te 41%; stretches Zn–Te"}, {"frequency_cm-1": 180, "symmetry": "A″", "area_percent_of_strongest": 6, "kinetic_energy_and_motion": "Zn 57%, Te 43%; stretches Zn–Te"}, {"frequency_cm-1": 250, "symmetry": "A′", "area_percent_of_strongest": 10, "kinetic_energy_and_motion": "Mg 84%, Te 16%; stretches Mg–Te"}, {"frequency_cm-1": 253, "symmetry": "A″", "area_percent_of_strongest": 4, "kinetic_energy_and_motion": "Mg 87%; stretches Mg–Te"}, {"frequency_cm-1": 256, "symmetry": "A′", "area_percent_of_strongest": 3, "kinetic_energy_and_motion": "Mg 87%; stretches Mg–Te"}, {"frequency_cm-1": 258, "symmetry": "A″", "area_percent_of_strongest": 4, "kinetic_energy_and_motion": "Mg 87%; stretches Mg–Te"}, {"frequency_cm-1": 258, "symmetry": "A′", "area_percent_of_strongest": 9, "kinetic_energy_and_motion": "Mg 89%; stretches Mg–Te"}, {"frequency_cm-1": 267, "symmetry": "A″", "area_percent_of_strongest": 2, "kinetic_energy_and_motion": "Mg 91%; stretches Mg–Te"}], "optical_modes_by_where_symmetry_allows_them": {"Raman and infrared": "16A′ + 17A″"}, "mean_electronic_permittivity": 6.72}, "structure": {"cell": {"a": 7.594, "b": 13.187, "c": 7.57, "beta": 109.24}, "sites": [["Mg", "4a", 0, 0.0854, 0], ["Zn", "4a", 0.0005, 0.2537, 0.4993], ["Zn", "4a", 0.0011, 0.417, -0.0005], ["Te", "4a", 0.3681, 0.4094, 0.1139], ["Te", "4a", 0.3702, 0.2424, 0.6284], ["Te", "4a", 0.3875, 0.082, 0.1295]], "relaxed_in": "r²SCAN+rVV10", "starting_structure": "a calculated one from the Alexandria database"}, "ground_state": {"method": "r²SCAN+rVV10", "program": "dft", "energy_above_hull_meV_per_atom": 15, "magnetic_order": "none"}, "notes_on_the_results": {"notes": ["Its lines under 50 cm⁻¹ aren't counted among the strongest, in the shares or in the efficiencies. They lie close to the laser's own line, and their areas go nearly as the inverse square of an unsure frequency. As calculated, and in percent of the strongest line above 50 cm⁻¹, those areas are 2 at 41 and 1 at 41 cm⁻¹.", "The line at 75 cm⁻¹ is 76% as strong as the strongest, so the calculation's error could make them change places.", "A spectrum might not resolve the strongest and the line at 75.3 cm⁻¹. As one line, they would have an efficiency of 63.4 × 10⁻⁹ per cm and steradian, but only vibrations that symmetry makes equal count as one line here.", "In the vibration at 75 cm⁻¹, with the largest move of an atom taken as 0.1 Å, the first-order changes of length include −0.02 to +0.02 Å for Zn–Te (2.63 to 2.65 Å long, and changing most at 2.64).", "With a least direct gap of only 2.17 eV in r²SCAN+rVV10, the Raman strengths are rough, and in our test a gap of 1.2 eV gave ZnO the wrong strongest line. They grow fast as a gap narrows, so any error in the gap shows in them, and a laser of 2.33 eV that is near the real gap, or above it, gives other strengths, by resonance.", "Polar modes are given at their transverse frequencies, with only the Raman area that is scattered within about 15 cm⁻¹ of those. Their longitudinal and oblique waves scatter at other frequencies, up to 276 cm⁻¹, and are left out of the lines, the total and the shares."]}, "run_times": {"this_property": ["r²SCAN+rVV10 finite-difference Γ-point phonons with their ground state (12 atoms, 36 k-points): 3.3 min on 16 vCPUs (AMD EPYC).", "r²SCAN DFPT permittivity and Born charges with their ground state (12 atoms, 36 k-points, 108-point k-mesh for the density and further k-points of its own for the field's response): 10 min on 4 vCPUs (Intel Xeon 6975P-C).", "r²SCAN DFPT Raman tensors and χ⁽²⁾ with their ground state (12 atoms, 3×3×3 k-mesh, 6×6×6 k-mesh for the density and further k-points of its own for the field's response): 22 min on 16 vCPUs (AMD EPYC).", "Together these used 7.4 vCPU-hours."]}}